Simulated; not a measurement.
{"formula": "Fe3PdP8", "space_group": "P2/m", "property": "plasma frequency and Fermi velocity", "method": {"name": "r²SCAN", "program": "The DFT code and BoltzTraP2 26.3.1", "known_error": "In our tests on 28 metals, its plasma frequencies missed the measured ones by 13% in the median and were mostly too high, most of all in the magnets Fe and FeSn, at 1.7 and 2.6 times the measured."}, "notes": ["BoltzTraP2 interpolated the bands from 901 irreducible k-points. The sums over the Fermi surface are at 300 K, without spin–orbit coupling. The plasma frequency is Drude's, unscreened. All electrons are taken to have one mean free path λ, which isn't calculated. Correlations that make electrons heavier are left out.", "These are the figures of the magnetic order that is given, and can change much with that order.", "The remaining notes are on the crystal's structure and ground state.", "r²SCAN puts the magnetic metals Cr, Fe and Co too low in energy beside many of their compounds, so one that has been made can seem unstable, most of all where that element is among its competing phases.", "r²SCAN can give a metal moments that are too large, or that the real one lacks, and can choose the wrong order."], "caution": "The crystal's structure or ground state is in some doubt; see the notes after the results.", "values": {"plasma_frequency_eV": 2.3, "rms_fermi_velocity_1e5_m_per_s": 4.8, "resistivity_times_mean_free_path_1e-16_ohm_m2": 45.6, "lowest_plasma_frequency_eV": 1.0, "highest_plasma_frequency_eV": 3.39, "resistivity_times_mean_free_path_along_best_axis_1e-16_ohm_m2": 21.1, "resistivity_times_mean_free_path_along_worst_axis_1e-16_ohm_m2": 239, "spin_polarisation_of_current_percent": 53}, "structure": {"cell": {"a": 4.957, "b": 2.85, "c": 11.401, "beta": 90.21}, "sites": [["Fe", "1a", 0, 0, 0], ["Fe", "2n", 0.4946, 0.5, 0.7533], ["Pd", "1c", 0, 0, 0.5], ["P", "2m", 0.1733, 0, 0.6981], ["P", "2m", 0.1808, 0, 0.1814], ["P", "2n", 0.3254, 0.5, 0.9363], ["P", "2n", 0.3519, 0.5, 0.4279]], "relaxed_in": "r²SCAN", "starting_structure": "a guess, made by putting other elements into a structure that a learned potential had relaxed, and scaling its cell"}, "ground_state": {"method": "r²SCAN", "program": "dft", "energy_above_hull_meV_per_atom": 60, "magnetic_order": "ferromagnetic", "kind_of_order_is_decided_in_this_method": false}, "notes_on_the_results": {"notes": ["The plasma frequency is 3.39 eV along b, 1.83 along a and 1.00 along c, with a root mean square of 2.30.", "The resistivity times λ is 21.1 × 10⁻¹⁶ Ω m² along b, 69.8 along a and 239 along c, with a harmonic mean of 45.6.", "The mean plasma frequency is 2.01 eV for the majority spin and 1.11 eV for the minority spin, which add in squares. In these sums the two spins have 0.09 and 0.03 states per eV and atom, with root-mean-square velocities of 4.84 and 4.66 × 10⁵ m/s. With one relaxation time, the current's spin polarisation is 53%, in favour of the majority spin.", "The remaining notes are on the crystal's structure and ground state.", "The magnetic order is undecided, since the lowest states are too close to rank with confidence."]}, "run_times": {"this_property": ["r²SCAN single point with band energies, 6 runs (12 atoms, 504 k-points, spin-polarised): from 22 s (bands at 320 k-points) to 31 s (bands at 450 k-points) on 16 vCPUs (AMD EPYC), summing to 2.7 min.", "BoltzTraP2, band interpolation and Boltzmann transport, 3 runs (12 atoms): from 3 s (8 bands, 124 irreducible k-points) to 5 s (8 bands, 901 irreducible k-points) on 4 vCPUs (AMD EPYC), summing to 12 s.", "Together these used 44 vCPU-minutes."]}}